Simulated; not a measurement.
{"formula": "Co3Ir2", "space_group": "C2/m", "property": "plasma frequency and Fermi velocity", "method": {"name": "r²SCAN", "program": "The DFT code and BoltzTraP2 26.3.1", "known_error": "In our tests on 28 metals, its plasma frequencies missed the measured ones by 13% in the median and were mostly too high, most of all in the magnets Fe and FeSn, at 1.7 and 2.6 times the measured."}, "notes": ["BoltzTraP2 interpolated the bands from 7059 irreducible k-points. The sums over the Fermi surface are at 300 K, without spin–orbit coupling. The plasma frequency is Drude's, unscreened. All electrons are taken to have one mean free path λ, which isn't calculated. Correlations that make electrons heavier are left out.", "These are the figures of the magnetic order that is given, and can change much with that order.", "The remaining notes are on the crystal's structure and ground state.", "r²SCAN puts the magnetic metals Cr, Fe and Co too low in energy beside many of their compounds, so one that has been made can seem unstable, most of all where that element is among its competing phases.", "r²SCAN can give a metal moments that are too large, or that the real one lacks, and can choose the wrong order."], "values": {"plasma_frequency_eV": 5.21, "rms_fermi_velocity_1e5_m_per_s": 3.48, "resistivity_times_mean_free_path_1e-16_ohm_m2": 7.1, "lowest_plasma_frequency_eV": 4.69, "highest_plasma_frequency_eV": 5.46, "resistivity_times_mean_free_path_along_best_axis_1e-16_ohm_m2": 6.43, "resistivity_times_mean_free_path_along_worst_axis_1e-16_ohm_m2": 8.05, "spin_polarisation_of_current_percent": -17}, "structure": {"cell": {"a": 8.218, "b": 3.664, "c": 5.811, "beta": 134.43}, "sites": [["Co", "2a", 0, 0, 0], ["Co", "4i", 0.2032, 0, 0.5991], ["Ir", "4i", 0.4037, 0, 0.2041]], "relaxed_in": "r²SCAN", "starting_structure": "a calculated one from the Alexandria database"}, "ground_state": {"method": "r²SCAN", "program": "dft", "energy_above_hull_meV_per_atom": 68, "magnetic_order": "ferromagnetic"}, "notes_on_the_results": {"notes": ["The plasma frequency is 5.46 eV at 5° from a, 5.43 along b and 4.69 at 5° from the normal to the ab plane, with a root mean square of 5.21.", "The resistivity times λ is 6.43 × 10⁻¹⁶ Ω m² along b, 7.00 along a and 8.05 normal to the ab plane, with a harmonic mean of 7.10.", "The mean plasma frequency is 3.36 eV for the majority spin and 3.98 eV for the minority spin, which add in squares. In these sums the two spins have 0.27 and 0.80 states per eV and atom, with root-mean-square velocities of 4.51 and 3.07 × 10⁵ m/s. With one relaxation time, the current's spin polarisation is 17%, in favour of the minority spin."]}, "run_times": {"this_property": ["r²SCAN single point with band energies, 20 runs (5 atoms, 1,568 k-points, spin-polarised): from 14 s to 25 s (both of those: bands at 706 k-points) on 16 vCPUs (AMD EPYC), summing to 6.4 min.", "BoltzTraP2, band interpolation and Boltzmann transport, 3 runs (5 atoms, 13 bands): from 15 s (328 irreducible k-points) to 35 s (2,461 irreducible k-points) on 4 vCPUs (Intel Xeon), summing to 67 s.", "BoltzTraP2, band interpolation and Boltzmann transport (5 atoms, 13 bands, 7,059 irreducible k-points): 2.9 min on 32 vCPUs (Intel Xeon).", "Together these used 3.3 vCPU-hours."]}}